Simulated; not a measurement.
{"material": "monolayer MoTe₂ on NbS₂", "family": "contacts to monolayer semiconductors", "design": {"channel": "MoTe2", "contact": "NbS2", "face": null}, "system": "monolayer MoTe₂ on NbS₂", "channel": "MoTe₂", "contact": "NbS₂", "contact_structure": "2H", "contact_face": "(0001)", "method": "One unstrained sheet on a slab of the contact, relaxed in r²SCAN+rVV10 by our DFT code, with 0.1 eV of Gaussian smearing, from a structure that the learned potential PET-MAD had chosen and relaxed. The free sheet's HSE06 band edges, with spin–orbit shifts from r²SCAN in VASP, are placed by the electrostatic potential at the sheet's innermost atoms. The values are the cells' weighted mean.", "check_against_measurements": {"summary": "Against published spectra of 18 monolayers on clean conductors (such as those of Bruix et al.), hole barriers were 0.20 eV off (root mean square, and 0.64 at worst), and the change from one channel to another 0.13 eV off, while three monolayer transistors' electron barriers (Xing et al. and Liu et al.) were 0.16 to 0.63 eV under the calculated ones. The change from one contact to another is much less sure: in those spectra it was 0.23 eV off, no better than predicting no change (0.20), and in devices, mostly of thicker flakes that were calculated as one sheet, it was 0.34 eV off against 0.42, a gain that rests on one laboratory's series, with only 5 of 14 large calculated changes measured at half their size or more. One more measured contact gave no result, as its relaxation didn't settle. A later comparison, with one spectrum each of MoSSe, WSSe, PtTe₂, phosphorene, arsenene and PbI₂ (such as that of Sakano et al.), was worse: their hole barriers were 0.38 eV off (0.73 for phosphorene), and a change of channel 0.41 eV, against 0.73 for predicting none. Beyond those, only the dichalcogenides of Mo and W, PtSe₂, InSe and GaSe were compared. The other properties, the metallic compounds and most of the other contacts weren't.", "properties": {"electron barrier": {"bar": "missed, with an error of 0.23 eV in a change of contact in spectra, against 0.20 for predicting no change, though it met the bar in devices and, over all the spectra, for a change of channel", "least_change_taken_as_resolved": "0.45 eV"}, "hole barrier": {"bar": "missed, with an error of 0.23 eV in a change of contact in spectra, against 0.20 for predicting no change, though it met the bar in devices and, over all the spectra, for a change of channel", "least_change_taken_as_resolved": "0.45 eV"}}, "failed": {"a barrier's change between two contacts, against spectra": "an error in a change of 0.23 eV, against a bar of 0.40 and 0.20 for predicting no change, though it beat that against devices"}}, "limits": "This is an ideal, clean and static contact to an undoped sheet, unlike a metal that is evaporated straight onto one. The free sheet's edges are moved rigidly, which leaves out the contact's screening of the gap and the mixing of their states. Barriers read from transistors can be far lower. Only Fe, Co and Ni have spin, and no charge density wave is looked for. The sheet can shift one thin slab's work function by up to about 0.3 eV.", "definitions": "The electron barrier is the sheet's conduction edge less the Fermi level, and the hole barrier the Fermi level less its valence edge. The spacing is between the two facing planes of atoms. The work of separation parts the two without letting either relax.", "free_sheet": {"lattice_A": [3.539, 3.539], "ionisation_energy_eV": 5.079, "electron_affinity_eV": 3.703}, "values": {"electron_barrier_eV": 1.398, "hole_barrier_eV": -0.023, "work_function_of_slab_underside_eV": 6.297, "vacuum_level_change_on_adding_sheet_eV": -1.185, "rigid_work_of_separation_J_per_m2": 0.367, "spacing_between_outer_planes_A": 3.418}, "cells": [{"contact_thickness": "2 layers", "contact_strains": [0.0183, 0.0183], "area_A2": 130.14, "weight": 0.6, "values": {"electron_barrier_eV": 1.408, "hole_barrier_eV": -0.032, "work_function_of_slab_underside_eV": 6.332, "vacuum_level_change_on_adding_sheet_eV": -1.209, "rigid_work_of_separation_J_per_m2": 0.358, "spacing_between_outer_planes_A": 3.442}, "largest_force_eV_per_A": 0.036, "structure_from_learned_potential": {"cell_A": [[-0.0, 12.259, 0.0], [-10.616, -6.129, 0.0], [0.0, 0.0, 30.091]], "symbols": ["Mo", "Te", "Te", "Mo", "Te", "Te", "Mo", "Te", "Te", "Mo", "Te", "Te", "Mo", "Te", "Te", "Mo", "Te", "Te", "Mo", "Te", "Te", "Mo", "Te", "Te", "Mo", "Te", "Te", "Mo", "Te", "Te", "Mo", "Te", "Te", "Mo", "Te", "Te", "S", "S", "S", "S", "S", "S", "S", "S", "S", "S", "S", "S", "S", "Nb", "Nb", "Nb", "Nb", "Nb", "Nb", "Nb", "Nb", "Nb", "Nb", "Nb", "Nb", "Nb", "S", "S", "S", "S", "S", "S", "S", "S", "S", "S", "S", "S", "S", "S", "S", "S", "S", "S", "S", "S", "S", "S", "S", "S", "S", "S", "Nb", "Nb", "Nb", "Nb", "Nb", "Nb", "Nb", "Nb", "Nb", "Nb", "Nb", "Nb", "Nb", "S", "S", "S", "S", "S", "S", "S", "S", "S", "S", "S", "S", "S"], "positions_A": [[-9.188, 7.248, 21.295], [-9.184, 9.288, 23.08], [-9.2, 9.289, 19.484], [-5.645, 7.244, 21.294], [-5.651, 9.286, 23.08], [-5.645, 9.276, 19.48], [-7.418, 10.307, 21.278], [-7.415, 12.345, 23.075], [-7.412, 12.352, 19.476], [-9.181, 13.37, 21.286], [-9.181, 15.409, 23.086], [-9.17, 15.424, 19.496], [-3.879, 10.298, 21.29], [-3.882, 12.343, 23.083], [-3.879, 12.336, 19.489], [-5.649, 13.37, 21.285], [-5.647, 15.408, 23.086], [-5.643, 15.422, 19.486], [-7.411, 16.441, 21.296], [-7.416, 18.481, 23.088], [-7.416, 18.491, 19.495], [-0.336, 10.303, 21.299], [-0.339, 12.348, 23.089], [-0.348, 12.35, 19.508], [-2.117, 13.371, 21.298], [-2.108, 15.412, 23.089], [-2.122, 15.412, 19.492], [-3.881, 16.438, 21.298], [-3.877, 18.478, 23.091], [-3.874, 18.476, 19.49], [-0.344, 16.437, 21.291], [-0.333, 18.476, 23.084], [-0.336, 18.478, 19.485], [-2.106, 19.494, 21.297], [-2.108, 21.54, 23.088], [-2.097, 21.529, 19.498], [-0.036, 0.026, 16.102], [-0.845, 3.328, 16.154], [-3.297, 0.996, 16.143], [-5.763, -1.363, 16.162], [-8.201, -3.757, 16.149], [-1.701, 6.647, 16.162], [-4.133, 4.277, 16.178], [-6.602, 1.918, 16.163], [-9.045, -0.443, 16.163], [-2.507, 9.966, 16.125], [-4.954, 7.584, 16.169], [-7.411, 5.195, 16.141], [-9.883, 2.859, 16.123], [-1.402, 1.456, 14.591], [-2.229, 4.748, 14.631], [-4.682, 2.398, 14.626], [-7.135, 0.033, 14.62], [-9.568, -2.33, 14.613], [-3.055, 8.052, 14.613], [-5.492, 5.686, 14.628], [-7.953, 3.32, 14.6], [-10.411, 0.964, 14.608], [-3.866, -0.891, 14.6], [-6.304, -3.265, 14.619], [-8.744, 6.625, 14.585], [-0.603, 10.404, 14.571], [-0.045, 0.036, 13.051], [-0.865, 3.347, 13.081], [-3.323, 0.994, 13.076], [-5.776, -1.376, 13.084], [-8.206, -3.736, 13.075], [-1.702, 6.628, 13.086], [-4.135, 4.277, 13.097], [-6.584, 1.911, 13.085], [-9.039, -0.443, 13.084], [-2.521, 9.935, 13.064], [-4.959, 7.571, 13.089], [-7.389, 5.203, 13.071], [-9.86, 2.843, 13.061], [-1.906, -0.472, 10.074], [-2.722, 2.829, 10.074], [-5.172, 0.472, 10.074], [-7.622, -1.886, 10.074], [-10.072, -4.243, 10.074], [-3.539, 6.129, 10.074], [-5.989, 3.772, 10.074], [-8.439, 1.414, 10.074], [-0.272, 5.186, 10.074], [-4.355, 9.43, 10.074], [-6.805, 7.072, 10.074], [-9.255, 4.715, 10.074], [-1.089, 8.487, 10.074], [-1.361, 1.414, 8.543], [-2.178, 4.715, 8.543], [-4.628, 2.357, 8.543], [-7.078, 0.0, 8.543], [-9.528, -2.357, 8.543], [-2.994, 8.015, 8.543], [-5.444, 5.658, 8.543], [-7.894, 3.3, 8.543], [-10.344, 0.943, 8.543], [-3.811, -0.943, 8.543], [-6.261, -3.3, 8.543], [-8.711, 6.601, 8.543], [-0.544, 10.373, 8.543], [-1.906, -0.472, 7.0], [-2.722, 2.829, 7.0], [-5.172, 0.472, 7.0], [-7.622, -1.886, 7.0], [-10.072, -4.243, 7.0], [-3.539, 6.129, 7.0], [-5.989, 3.772, 7.0], [-8.439, 1.414, 7.0], [-0.272, 5.186, 7.0], [-4.355, 9.43, 7.0], [-6.805, 7.072, 7.0], [-9.255, 4.715, 7.0], [-1.089, 8.487, 7.0]]}, "structure_after_dft": {"cell_A": [[-0.0, 12.259, 0.0], [-10.616, -6.129, 0.0], [0.0, 0.0, 30.091]], "symbols": ["Mo", "Te", "Te", "Mo", "Te", "Te", "Mo", "Te", "Te", "Mo", "Te", "Te", "Mo", "Te", "Te", "Mo", "Te", "Te", "Mo", "Te", "Te", "Mo", "Te", "Te", "Mo", "Te", "Te", "Mo", "Te", "Te", "Mo", "Te", "Te", "Mo", "Te", "Te", "S", "S", "S", "S", "S", "S", "S", "S", "S", "S", "S", "S", "S", "Nb", "Nb", "Nb", "Nb", "Nb", "Nb", "Nb", "Nb", "Nb", "Nb", "Nb", "Nb", "Nb", "S", "S", "S", "S", "S", "S", "S", "S", "S", "S", "S", "S", "S", "S", "S", "S", "S", "S", "S", "S", "S", "S", "S", "S", "S", "S", "Nb", "Nb", "Nb", "Nb", "Nb", "Nb", "Nb", "Nb", "Nb", "Nb", "Nb", "Nb", "Nb", "S", "S", "S", "S", "S", "S", "S", "S", "S", "S", "S", "S", "S"], "positions_A": [[-9.186, 7.252, 21.33], [-9.187, 9.293, 23.12], [-9.2, 9.292, 19.521], [-5.638, 7.243, 21.329], [-5.652, 9.285, 23.12], [-5.646, 9.276, 19.517], [-7.416, 10.307, 21.316], [-7.414, 12.345, 23.117], [-7.412, 12.35, 19.511], [-9.179, 13.365, 21.323], [-9.176, 15.412, 23.123], [-9.169, 15.423, 19.539], [-3.88, 10.294, 21.326], [-3.889, 12.341, 23.122], [-3.887, 12.335, 19.529], [-5.652, 13.373, 21.322], [-5.648, 15.412, 23.126], [-5.644, 15.424, 19.522], [-7.405, 16.447, 21.332], [-7.415, 18.489, 23.125], [-7.414, 18.496, 19.532], [-0.335, 10.3, 21.335], [-0.344, 12.352, 23.124], [-0.351, 12.351, 19.55], [-2.126, 13.372, 21.333], [-2.115, 15.414, 23.128], [-2.127, 15.412, 19.527], [-3.882, 16.438, 21.333], [-3.877, 18.477, 23.13], [-3.872, 18.473, 19.521], [-0.348, 16.433, 21.326], [-0.331, 18.474, 23.124], [-0.333, 18.473, 19.522], [-2.104, 19.483, 21.332], [-2.107, 21.534, 23.125], [-2.098, 21.523, 19.54], [-0.018, 0.009, 16.044], [-0.824, 3.315, 16.09], [-3.277, 0.971, 16.079], [-5.746, -1.388, 16.097], [-8.186, -3.771, 16.086], [-1.676, 6.632, 16.097], [-4.109, 4.255, 16.114], [-6.573, 1.892, 16.098], [-9.019, -0.458, 16.098], [-2.489, 9.942, 16.062], [-4.94, 7.564, 16.104], [-7.39, 5.175, 16.079], [-9.854, 2.84, 16.059], [-1.386, 1.44, 14.534], [-2.205, 4.73, 14.57], [-4.666, 2.374, 14.562], [-7.112, 0.011, 14.551], [-9.543, -2.34, 14.547], [-3.035, 8.034, 14.552], [-5.472, 5.672, 14.567], [-7.925, 3.301, 14.539], [-10.377, 0.943, 14.544], [-3.857, -0.914, 14.536], [-6.289, -3.275, 14.552], [-8.725, 6.617, 14.531], [-0.58, 10.386, 14.518], [-0.022, 0.02, 12.997], [-0.84, 3.332, 13.023], [-3.296, 0.973, 13.016], [-5.753, -1.397, 13.015], [-8.188, -3.754, 13.013], [-1.676, 6.616, 13.029], [-4.107, 4.259, 13.042], [-6.556, 1.893, 13.022], [-9.012, -0.457, 13.017], [-2.496, 9.918, 13.007], [-4.938, 7.553, 13.031], [-7.367, 5.188, 13.017], [-9.833, 2.832, 13.004], [-1.906, -0.472, 10.091], [-2.722, 2.829, 10.091], [-5.172, 0.472, 10.091], [-7.622, -1.886, 10.091], [-10.072, -4.243, 10.091], [-3.539, 6.129, 10.091], [-5.989, 3.772, 10.091], [-8.439, 1.414, 10.091], [-0.272, 5.186, 10.091], [-4.355, 9.43, 10.091], [-6.805, 7.072, 10.091], [-9.255, 4.715, 10.091], [-1.089, 8.487, 10.091], [-1.361, 1.414, 8.563], [-2.178, 4.715, 8.563], [-4.628, 2.357, 8.563], [-7.078, 0.0, 8.563], [-9.528, -2.357, 8.563], [-2.994, 8.015, 8.563], [-5.444, 5.658, 8.563], [-7.894, 3.3, 8.563], [-10.344, 0.943, 8.563], [-3.811, -0.943, 8.563], [-6.261, -3.3, 8.563], [-8.711, 6.601, 8.563], [-0.544, 10.373, 8.563], [-1.906, -0.472, 7.022], [-2.722, 2.829, 7.022], [-5.172, 0.472, 7.022], [-7.622, -1.886, 7.022], [-10.072, -4.243, 7.022], [-3.539, 6.129, 7.022], [-5.989, 3.772, 7.022], [-8.439, 1.414, 7.022], [-0.272, 5.186, 7.022], [-4.355, 9.43, 7.022], [-6.805, 7.072, 7.022], [-9.255, 4.715, 7.022], [-1.089, 8.487, 7.022]]}}, {"contact_thickness": "2 layers", "contact_strains": [-0.0274, -0.0274], "area_A2": 173.52, "weight": 0.4, "values": {"electron_barrier_eV": 1.385, "hole_barrier_eV": -0.009, "work_function_of_slab_underside_eV": 6.245, "vacuum_level_change_on_adding_sheet_eV": -1.148, "rigid_work_of_separation_J_per_m2": 0.382, "spacing_between_outer_planes_A": 3.382}, "largest_force_eV_per_A": 0.038, "structure_from_learned_potential": {"cell_A": [[14.155, 0.0, 0.0], [-7.078, 12.259, 0.0], [0.0, 0.0, 30.385]], "symbols": ["Mo", "Te", "Te", "Mo", "Te", "Te", "Mo", "Te", "Te", "Mo", "Te", "Te", "Mo", "Te", "Te", "Mo", "Te", "Te", "Mo", "Te", "Te", "Mo", "Te", "Te", "Mo", "Te", "Te", "Mo", "Te", "Te", "Mo", "Te", "Te", "Mo", "Te", "Te", "Mo", "Te", "Te", "Mo", "Te", "Te", "Mo", "Te", "Te", "Mo", "Te", "Te", "S", "S", "S", "S", "S", "S", "S", "S", "S", "S", "S", "S", "S", "S", "S", "S", "S", "S", "S", "Nb", "Nb", "Nb", "Nb", "Nb", "Nb", "Nb", "Nb", "Nb", "Nb", "Nb", "Nb", "Nb", "Nb", "Nb", "Nb", "Nb", "Nb", "Nb", "S", "S", "S", "S", "S", "S", "S", "S", "S", "S", "S", "S", "S", "S", "S", "S", "S", "S", "S", "S", "S", "S", "S", "S", "S", "S", "S", "S", "S", "S", "S", "S", "S", "S", "S", "S", "S", "S", "Nb", "Nb", "Nb", "Nb", "Nb", "Nb", "Nb", "Nb", "Nb", "Nb", "Nb", "Nb", "Nb", "Nb", "Nb", "Nb", "Nb", "Nb", "Nb", "S", "S", "S", "S", "S", "S", "S", "S", "S", "S", "S", "S", "S", "S", "S", "S", "S", "S", "S"], "positions_A": [[9.058, 2.163, 21.588], [9.066, 4.2, 23.385], [9.065, 4.204, 19.782], [7.301, 5.229, 21.59], [7.297, 7.27, 23.377], [7.296, 7.266, 19.778], [5.526, 8.289, 21.58], [5.528, 10.329, 23.376], [5.535, 10.335, 19.782], [3.755, 11.348, 21.585], [3.756, 13.394, 23.375], [3.748, 13.393, 19.794], [12.603, 2.162, 21.583], [12.608, 4.2, 23.377], [12.599, 4.205, 19.778], [10.833, 5.219, 21.59], [10.837, 7.266, 23.374], [10.842, 7.255, 19.788], [9.063, 8.288, 21.581], [9.064, 10.329, 23.377], [9.06, 10.33, 19.779], [7.296, 11.356, 21.585], [7.295, 13.396, 23.378], [7.298, 13.402, 19.782], [16.143, 2.158, 21.587], [16.142, 4.203, 23.374], [16.143, 4.191, 19.781], [14.372, 5.224, 21.578], [14.371, 7.263, 23.376], [14.383, 7.273, 19.778], [12.606, 8.29, 21.581], [12.603, 10.331, 23.373], [12.595, 10.341, 19.783], [10.828, 11.357, 21.585], [10.837, 13.395, 23.378], [10.834, 13.396, 19.778], [19.682, 2.158, 21.581], [19.681, 4.202, 23.374], [19.692, 4.212, 19.791], [17.909, 5.227, 21.582], [17.914, 7.265, 23.377], [17.901, 7.272, 19.782], [16.14, 8.29, 21.591], [16.141, 10.332, 23.379], [16.144, 10.323, 19.78], [14.373, 11.355, 21.58], [14.37, 13.394, 23.377], [14.376, 13.397, 19.777], [-4.092, 10.97, 16.403], [-3.741, 7.752, 16.39], [-1.116, 9.661, 16.395], [1.484, 11.62, 16.413], [-0.763, 6.442, 16.41], [1.857, 8.383, 16.415], [4.451, 10.321, 16.402], [-0.372, 3.218, 16.414], [2.231, 5.172, 16.4], [4.848, 7.089, 16.404], [7.442, 9.033, 16.417], [-0.009, -0.017, 16.403], [2.592, 1.938, 16.407], [5.197, 3.859, 16.386], [7.814, 5.797, 16.414], [5.579, 0.638, 16.418], [8.189, 2.578, 16.416], [10.797, 4.516, 16.416], [11.18, 1.291, 16.382], [-2.984, 9.466, 14.806], [-2.615, 6.232, 14.818], [-0.0, 8.163, 14.818], [2.596, 10.105, 14.822], [0.363, 4.943, 14.821], [2.976, 6.886, 14.817], [5.585, 8.816, 14.82], [0.738, 1.718, 14.819], [3.338, 3.653, 14.808], [5.958, 5.59, 14.814], [8.552, 7.526, 14.819], [-5.964, 10.747, 14.82], [3.722, 0.432, 14.821], [6.33, 2.355, 14.819], [8.935, 4.299, 14.828], [-0.377, 11.4, 14.823], [9.302, 1.075, 14.817], [11.921, 3.02, 14.815], [5.213, 12.036, 14.806], [-4.101, 10.973, 13.234], [-3.734, 7.741, 13.235], [-1.114, 9.676, 13.235], [1.486, 11.613, 13.238], [-0.752, 6.448, 13.237], [1.86, 8.387, 13.234], [4.462, 10.317, 13.235], [-0.373, 3.224, 13.235], [2.228, 5.166, 13.234], [4.842, 7.096, 13.236], [7.445, 9.032, 13.236], [0.001, -0.005, 13.233], [2.6, 1.931, 13.233], [5.212, 3.865, 13.234], [7.822, 5.802, 13.237], [5.584, 0.642, 13.238], [8.192, 2.583, 13.239], [10.795, 4.517, 13.237], [11.172, 1.293, 13.233], [-2.235, 11.183, 10.173], [-1.862, 7.957, 10.173], [0.745, 9.893, 10.173], [3.352, 11.829, 10.173], [1.118, 6.667, 10.173], [3.725, 8.603, 10.173], [6.333, 10.538, 10.173], [1.49, 3.441, 10.173], [4.098, 5.377, 10.173], [6.705, 7.312, 10.173], [-4.843, 9.248, 10.173], [1.862, 0.215, 10.173], [4.47, 2.151, 10.173], [7.078, 4.086, 10.173], [9.685, 6.022, 10.173], [7.45, 0.86, 10.173], [10.058, 2.796, 10.173], [-1.49, 4.731, 10.173], [13.038, 1.506, 10.173], [-2.98, 9.463, 8.59], [-2.608, 6.237, 8.59], [0.0, 8.172, 8.59], [2.608, 10.108, 8.59], [0.372, 4.946, 8.59], [2.98, 6.882, 8.59], [5.588, 8.818, 8.59], [0.745, 1.72, 8.59], [3.352, 3.656, 8.59], [5.96, 5.592, 8.59], [8.568, 7.527, 8.59], [-5.96, 10.753, 8.59], [3.725, 0.43, 8.59], [6.333, 2.366, 8.59], [8.94, 4.301, 8.59], [-0.372, 11.398, 8.59], [9.313, 1.075, 8.59], [11.92, 3.011, 8.59], [5.215, 12.044, 8.59], [-2.235, 11.183, 7.0], [-1.862, 7.957, 7.0], [0.745, 9.893, 7.0], [3.352, 11.829, 7.0], [1.118, 6.667, 7.0], [3.725, 8.603, 7.0], [6.333, 10.538, 7.0], [1.49, 3.441, 7.0], [4.098, 5.377, 7.0], [6.705, 7.312, 7.0], [-4.843, 9.248, 7.0], [1.862, 0.215, 7.0], [4.47, 2.151, 7.0], [7.078, 4.086, 7.0], [9.685, 6.022, 7.0], [7.45, 0.86, 7.0], [10.058, 2.796, 7.0], [-1.49, 4.731, 7.0], [13.038, 1.506, 7.0]]}, "structure_after_dft": {"cell_A": [[14.155, 0.0, 0.0], [-7.078, 12.259, 0.0], [0.0, 0.0, 30.385]], "symbols": ["Mo", "Te", "Te", "Mo", "Te", "Te", "Mo", "Te", "Te", "Mo", "Te", "Te", "Mo", "Te", "Te", "Mo", "Te", "Te", "Mo", "Te", "Te", "Mo", "Te", "Te", "Mo", "Te", "Te", "Mo", "Te", "Te", "Mo", "Te", "Te", "Mo", "Te", "Te", "Mo", "Te", "Te", "Mo", "Te", "Te", "Mo", "Te", "Te", "Mo", "Te", "Te", "S", "S", "S", "S", "S", "S", "S", "S", "S", "S", "S", "S", "S", "S", "S", "S", "S", "S", "S", "Nb", "Nb", "Nb", "Nb", "Nb", "Nb", "Nb", "Nb", "Nb", "Nb", "Nb", "Nb", "Nb", "Nb", "Nb", "Nb", "Nb", "Nb", "Nb", "S", "S", "S", "S", "S", "S", "S", "S", "S", "S", "S", "S", "S", "S", "S", "S", "S", "S", "S", "S", "S", "S", "S", "S", "S", "S", "S", "S", "S", "S", "S", "S", "S", "S", "S", "S", "S", "S", "Nb", "Nb", "Nb", "Nb", "Nb", "Nb", "Nb", "Nb", "Nb", "Nb", "Nb", "Nb", "Nb", "Nb", "Nb", "Nb", "Nb", "Nb", "Nb", "S", "S", "S", "S", "S", "S", "S", "S", "S", "S", "S", "S", "S", "S", "S", "S", "S", "S", "S"], "positions_A": [[9.055, 2.172, 21.519], [9.065, 4.202, 23.327], [9.064, 4.206, 19.71], [7.31, 5.23, 21.523], [7.294, 7.271, 23.314], [7.293, 7.266, 19.715], [5.524, 8.286, 21.514], [5.529, 10.33, 23.312], [5.539, 10.336, 19.723], [3.755, 11.343, 21.519], [3.756, 13.398, 23.305], [3.748, 13.395, 19.737], [12.61, 2.166, 21.516], [12.607, 4.204, 23.313], [12.598, 4.208, 19.714], [10.829, 5.213, 21.523], [10.836, 7.267, 23.309], [10.841, 7.256, 19.733], [9.061, 8.289, 21.516], [9.062, 10.33, 23.318], [9.059, 10.331, 19.721], [7.299, 11.362, 21.522], [7.295, 13.401, 23.319], [7.302, 13.406, 19.72], [16.148, 2.153, 21.525], [16.14, 4.204, 23.311], [16.142, 4.188, 19.724], [14.371, 5.228, 21.511], [14.372, 7.266, 23.318], [14.384, 7.278, 19.718], [12.611, 8.29, 21.518], [12.605, 10.335, 23.309], [12.594, 10.343, 19.73], [10.825, 11.358, 21.523], [10.839, 13.397, 23.321], [10.834, 13.392, 19.716], [19.681, 2.152, 21.514], [19.682, 4.203, 23.306], [19.691, 4.212, 19.736], [17.906, 5.229, 21.517], [17.913, 7.267, 23.317], [17.896, 7.273, 19.721], [16.141, 8.293, 21.53], [16.143, 10.335, 23.322], [16.147, 10.321, 19.716], [14.382, 11.355, 21.514], [14.372, 13.396, 23.312], [14.376, 13.396, 19.712], [-4.098, 10.979, 16.342], [-3.726, 7.747, 16.295], [-1.113, 9.664, 16.309], [1.496, 11.609, 16.351], [-0.753, 6.457, 16.341], [1.863, 8.388, 16.381], [4.45, 10.319, 16.331], [-0.367, 3.21, 16.358], [2.243, 5.174, 16.321], [4.841, 7.089, 16.332], [7.455, 9.038, 16.366], [0.003, -0.004, 16.34], [2.6, 1.929, 16.36], [5.207, 3.871, 16.285], [7.833, 5.795, 16.365], [5.573, 0.641, 16.364], [8.198, 2.594, 16.36], [10.792, 4.511, 16.367], [11.18, 1.288, 16.279], [-2.997, 9.492, 14.74], [-2.591, 6.185, 14.752], [0.04, 8.174, 14.752], [2.596, 10.078, 14.755], [0.348, 4.932, 14.763], [2.95, 6.911, 14.752], [5.615, 8.812, 14.762], [0.759, 1.736, 14.755], [3.32, 3.62, 14.744], [5.998, 5.632, 14.748], [8.528, 7.52, 14.757], [-5.979, 10.742, 14.756], [3.727, 0.431, 14.756], [6.359, 2.323, 14.757], [8.941, 4.305, 14.758], [-0.364, 11.438, 14.761], [9.252, 1.071, 14.752], [11.931, 3.058, 14.752], [5.246, 12.013, 14.742], [-4.109, 10.981, 13.165], [-3.726, 7.736, 13.193], [-1.11, 9.676, 13.187], [1.494, 11.602, 13.171], [-0.744, 6.457, 13.177], [1.863, 8.39, 13.142], [4.459, 10.311, 13.177], [-0.368, 3.218, 13.167], [2.234, 5.168, 13.185], [4.835, 7.097, 13.179], [7.453, 9.034, 13.164], [0.011, 0.004, 13.166], [2.603, 1.921, 13.154], [5.216, 3.872, 13.199], [7.837, 5.799, 13.157], [5.577, 0.642, 13.165], [8.197, 2.595, 13.165], [10.789, 4.511, 13.155], [11.172, 1.29, 13.2], [-2.235, 11.183, 10.276], [-1.862, 7.957, 10.276], [0.745, 9.893, 10.276], [3.352, 11.829, 10.276], [1.118, 6.667, 10.276], [3.725, 8.603, 10.276], [6.333, 10.538, 10.276], [1.49, 3.441, 10.276], [4.098, 5.377, 10.276], [6.705, 7.312, 10.276], [-4.843, 9.248, 10.276], [1.862, 0.215, 10.276], [4.47, 2.151, 10.276], [7.078, 4.086, 10.276], [9.685, 6.022, 10.276], [7.45, 0.86, 10.276], [10.058, 2.796, 10.276], [-1.49, 4.731, 10.276], [13.038, 1.506, 10.276], [-2.98, 9.463, 8.7], [-2.608, 6.237, 8.7], [0.0, 8.172, 8.7], [2.608, 10.108, 8.7], [0.372, 4.946, 8.7], [2.98, 6.882, 8.7], [5.588, 8.818, 8.7], [0.745, 1.72, 8.7], [3.352, 3.656, 8.7], [5.96, 5.592, 8.7], [8.568, 7.527, 8.7], [-5.96, 10.753, 8.7], [3.725, 0.43, 8.7], [6.333, 2.366, 8.7], [8.94, 4.301, 8.7], [-0.372, 11.398, 8.7], [9.313, 1.075, 8.7], [11.92, 3.011, 8.7], [5.215, 12.044, 8.7], [-2.235, 11.183, 7.108], [-1.862, 7.957, 7.108], [0.745, 9.893, 7.108], [3.352, 11.829, 7.108], [1.118, 6.667, 7.108], [3.725, 8.603, 7.108], [6.333, 10.538, 7.108], [1.49, 3.441, 7.108], [4.098, 5.377, 7.108], [6.705, 7.312, 7.108], [-4.843, 9.248, 7.108], [1.862, 0.215, 7.108], [4.47, 2.151, 7.108], [7.078, 4.086, 7.108], [9.685, 6.022, 7.108], [7.45, 0.86, 7.108], [10.058, 2.796, 7.108], [-1.49, 4.731, 7.108], [13.038, 1.506, 7.108]]}}], "notes_on_the_results": {"notes": ["in the slab's own method the sheet's valence edge lies at +0.03 eV from the Fermi level, so with 0.1 eV of smearing holes enter that band and hold the Fermi level there; the hole barrier then mostly shows how far the two methods' edges differ"]}, "run_times": ["starting structure from the learned potential PET-MAD, 2 runs (114 to 162 atoms): 43 to 47 s each on 16 vCPUs (AMD EPYC, Intel Xeon).", "r²SCAN+rVV10 relaxation in our DFT code, 2 runs (114 to 162 atoms): 302 to 1,793 s each on 60 vCPUs (AMD EPYC).", "r²SCAN+rVV10 single point in our DFT code, 2 runs (114 to 162 atoms): 383 to 1,474 s each on 60 vCPUs (AMD EPYC, Intel Xeon).", "r²SCAN+rVV10 single points on the whole and its two parts in our DFT code, 2 runs (114 to 162 atoms): 249 to 433 s each on 60 vCPUs (AMD EPYC)."]}